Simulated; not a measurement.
{"formula": "C8H6N2O5W", "space_group": "P-1", "property": "band gap", "method": {"name": "HSE06, without phonons or spin–orbit coupling, but for the values that name the coupling", "program": "dft", "known_error": ""}, "notes": ["The change that spin–orbit coupling makes to the gap is from HSE06 made self-consistent with it.", "Coordinates of k are in the reciprocal axes of the conventional cell."], "values": {"band_gap_eV": 3.61, "gap_type": "direct", "valence_top_at": "zone-boundary point k = (0, 0, 0.5)", "conduction_bottom_at": "zone-boundary point k = (0, 0, 0.5)", "least_direct_gap_eV": 3.61, "band_gap_with_spin_orbit_eV": 3.52, "least_direct_gap_with_spin_orbit_eV": 3.52}, "structure": {"cell": {"a": 6.53, "b": 8.466, "c": 9.895, "alpha": 96.81, "beta": 105.18, "gamma": 99.29}, "sites": [["W", "2i", 0.133, 0.1785, 0.2912], ["C", "2i", 0.0286, 0.0835, 0.7631], ["C", "2i", 0.0569, 0.7825, 0.8952], ["C", "2i", 0.0905, 0.7476, 0.6185], ["C", "2i", 0.0801, 0.3674, 0.7827], ["C", "2i", 0.2984, 0.4075, 0.3299], ["C", "2i", 0.2883, 0.3221, 0.8696], ["C", "2i", 0.305, 0.1348, 0.4823], ["C", "2i", 0.3566, 0.1207, 0.1966], ["O", "2i", 0.1687, 0.7545, 0.997], ["O", "2i", 0.2137, 0.6959, 0.5708], ["O", "2i", 0.3972, 0.5381, 0.3456], ["O", "2i", 0.4013, 0.1098, 0.5902], ["O", "2i", 0.4868, 0.0967, 0.1417], ["N", "2i", 0.0555, 0.7926, 0.2837], ["N", "2i", 0.2226, 0.1457, 0.8551], ["H", "2i", 0.002, 0.4332, 0.8497], ["H", "2i", 0.1083, 0.4391, 0.7022], ["H", "2i", 0.2118, 0.8053, 0.3396], ["H", "2i", 0.3303, 0.0758, 0.8881], ["H", "2i", 0.3363, 0.379, 0.9812], ["H", "2i", 0.4239, 0.3525, 0.8258]], "relaxed_in": "r²SCAN+rVV10", "starting_structure": "a measured one from the Crystallography Open Database"}, "ground_state": {"method": "r²SCAN+rVV10", "program": "dft", "energy_above_hull_meV_per_atom": 375, "band_gap_eV": 2.94, "band_gap_with_spin_orbit_eV": 2.87, "magnetic_order": "none"}, "notes_on_the_results": {"notes": ["The valence bands are as high at the zone-boundary point k = (0.5, 0, 0), to within 0.01 eV.", "The remaining notes are on the crystal's structure and ground state.", "Its volume ends 5% smaller than in the measured structure from which it began. The calculation leaves out thermal and zero-point expansion."]}, "run_times": {"this_property": ["HSE06 single point with band energies (44 atoms, 20 k-points, bands at 7 k-points): 44 s on 32 vCPUs (Intel Xeon).", "HSE06 single point with band energies (44 atoms, 12 k-points, bands at 2 k-points): 40 s on 16 vCPUs (Intel Xeon).", "HSE06+SOC single point with band energies (44 atoms, 12 k-points, bands at 2 k-points): 2.4 min on 32 vCPUs (Intel Xeon).", "Together these used 1.8 vCPU-hours."]}}